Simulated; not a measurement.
{"formula": "CoF3", "space_group": "C2/m", "property": "one free layer's structure and bands, and the energy to peel it off the crystal", "method": {"name": "r²SCAN+U+rVV10 (U = 2.3 eV on Co), with HSE06 for the gap that is marked so", "program": "dft", "known_error": "Layers with moments or a Hubbard U are all but untested against measurement, and in our tests of r²SCAN+rVV10 on others its exfoliation energies lay within the wide scatter of measurements for three crystals and 35% under the one measurement for a fourth, the gaps of 11 monolayers were on average a fifth narrower than tunnelling spectra give on a substrate (which itself narrows them), and the ionisation energies of three dichalcogenides were within 0.15 eV of the usual values on a substrate, so that with the narrow gaps their affinities came out 0.4 to 0.6 eV too large, while wide-gap BN's ionisation energy was 1.5 eV too small. Those tests were all without HSE06."}, "notes": ["The gap is called direct or indirect in the zone of the layer's magnetic cell.", "X lies along the layer's a, and Y along its b.", "Here k is in the reciprocal vectors of the layer's cell.", "The layer's gap and levels depend on the Hubbard U, and on the program: in our tests on three such layers, two programs' gaps differed by 0.03 to 0.5 eV.", "The layer's values leave out spin–orbit coupling.", "The free layer keeps the order of spins that it has within the crystal, and no other was tried.", "The shortest contact between the crystal's layers is F–F.", "The layer was relaxed with about 14 Å of vacuum between its images, keeping its symmetry, and wasn't tested for distortions or unstable vibrations. Its cell is converged to about 0.3% by its stress, with any steps made between relaxations in fixed cells.", "The space group and the ground state are the bulk crystal's, as are the sizes of the errors in the later notes, though their warnings about the method hold for the layer too.", "The remaining notes are on the crystal's structure and ground state.", "In our tests on five chlorides and bromides, the gap in r²SCAN with a U was up to 1.5 eV too narrow. We have tested no fluoride, whose gap may be several eV too narrow.", "r²SCAN+U+rVV10 can choose the wrong magnetic order, or give one to a crystal that really has none."], "caution": "Some of these results are doubtful; see the notes after them.", "structure": {"free_layer": {"layer_group_in_its_standard_setting": "c2/m11", "cell": {"a": 5.0, "b": 9.264, "gamma": 90.0}, "columns": ["element", "x", "y", "height_Å", "moment_within_its_sphere_μB"], "atoms": [["Co", 0.0, 0.1585, 0.0, 3.09], ["Co", 0.0, 0.8415, 0.0, 3.09], ["Co", 0.5, 0.3415, 0.0, -3.09], ["Co", 0.5, 0.6585, 0.0, -3.09], ["F", 0.365, 0.5, -1.041, -0.2], ["F", 0.865, 0.0, -1.041, 0.2], ["F", 0.3027, 0.1868, -1.019, 0.1], ["F", 0.3027, 0.8132, -1.019, 0.1], ["F", 0.8027, 0.3132, -1.019, -0.1], ["F", 0.8027, 0.6868, -1.019, -0.1], ["F", 0.1973, 0.3132, 1.019, -0.1], ["F", 0.1973, 0.6868, 1.019, -0.1], ["F", 0.6973, 0.1868, 1.019, 0.1], ["F", 0.6973, 0.8132, 1.019, 0.1], ["F", 0.135, 0.0, 1.041, 0.2], ["F", 0.635, 0.5, 1.041, -0.2]], "relaxed_in": "r²SCAN+U+rVV10 (U = 2.3 eV on Co)"}, "bulk_crystal": {"cell": {"a": 5.005, "b": 9.286, "c": 4.602, "beta": 108.32}, "sites": [["Co", "4g", 0, 0.1583, 0], ["F", "4i", 0.2024, 0, 0.239], ["F", "8j", 0.2393, 0.1852, 0.7704]], "relaxed_in": "r²SCAN+U+rVV10 (U = 2.3 eV on Co)", "starting_structure": "a calculated one from the Open Quantum Materials Database"}}, "values": {"exfoliation_energy_meV_per_Å2": 13.3, "exfoliation_energy_meV_per_atom": 39, "layer_band_gap_eV": 2.66, "layer_gap_is_direct": null, "layer_least_direct_gap_eV": 2.67, "layer_least_direct_gap_at": "a point near k = (0.14, 0.5)", "layer_band_gap_hse06_eV": 4.28, "layer_ionisation_energy_eV": 10.1, "layer_electron_affinity_eV": 7.44, "layer_magnetic_order": "antiferromagnetic", "layer_thickness_between_outermost_nuclei_Å": 2.08, "layer_strain_when_freed_percent": {"least": -0.2, "greatest": -0.1}, "layer_spacing_in_the_crystal_Å": 4.37, "shortest_contact_between_layers_Å": 2.8}, "ground_state": {"method": "r²SCAN+U+rVV10", "program": "dft", "energy_above_hull_meV_per_atom": 91, "magnetic_order": "antiferromagnetic"}, "notes_on_the_results": {"notes": ["The layer's gap comes out indirect, with its valence top at Y and its conduction bottom at a point near k = (0.24, 0.5), but by under 0.1 eV, too little for the method to settle.", "In HSE06, by the DFT code, at the same positions and without spin–orbit coupling, the layer's gap is 4.28 eV. The crystal's gap in HSE06 is 4.20 eV.", "The cell given is the layer's magnetic one, with 2 times the area of its chemical cell.", "Its electrons with a Hubbard U keep the orbitals that they fill in the crystal.", "The remaining notes are on the crystal's structure and ground state.", "The crystal lies 91 meV per atom above another structure of this formula, in space group C2/c."]}, "run_times": {"this_property": ["r²SCAN+U+rVV10 single point, 9 runs (16 atoms, spin-polarised): from 6 s (105 k-points) to 17 s (15 k-points, cell with vacuum) on 16 vCPUs, summing to 95 s.", "r²SCAN+U+rVV10 relaxation in a fixed cell, 4 runs (16 atoms, 15 k-points, spin-polarised, cell with vacuum): from 15 s (3 steps) to 23 s (6 steps) on 16 vCPUs, summing to 82 s.", "r²SCAN+U+rVV10 single point with band energies, 2 runs (16 atoms, 15 k-points, spin-polarised, cell with vacuum): 47 s (bands at 46 k-points) and 74 s (bands at 35 k-points) on 16 vCPUs.", "HSE06 single point with band energies (16 atoms, 18 k-points, bands at 3 k-points, spin-polarised): 96 s on 32 vCPUs (Intel Xeon).", "HSE06 single point with band energies (16 atoms, 40 k-points, bands at 5 k-points, spin-polarised): 24 s on 16 vCPUs (AMD EPYC).", "Together these used 2.3 vCPU-hours."]}}